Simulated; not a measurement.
{"formula": "Ca2RuGa2", "space_group": "Immm", "property": "Mössbauer parameters", "of": {"nucleus": "99Ru"}, "method": {"name": "r²SCAN", "program": "dft", "known_error": "In our tests its isomer shifts missed 11 measured ones by 0.06 mm/s on average, of a range of 1.9."}, "notes": ["The parameters are for atoms at rest. Velocities are for the γ ray of 89.4 keV. The coupling is eQVzz, for the excited level's tabulated quadrupole moment Q of +231 mb (Stone, IAEA, INDC(NDS)-0833, 2021).", "The isomer shift is against Ru metal, from the density at the nucleus by a straight line that is fitted to the measured shifts of 11 sites. Four of those are complex ions, which we calculated in salts of our own choice. We haven't compared this nucleus's calculated couplings with measured ones."], "caution": "Some of these results are doubtful; see the notes after them.", "values": {"sites": {"Ru": {"isomer_shift_mm_per_s": -0.27, "quadrupole_coupling_mm_per_s": -0.24, "Vzz_1e21_V_per_m2": -3.15, "asymmetry": 0.54, "Vzz_axis": "along b"}}}, "structure": {"cell": {"a": 4.136, "b": 5.752, "c": 9.253}, "sites": [["Ca", "4i", 0, 0, 0.3027], ["Ru", "2b", 0, 0.5, 0.5], ["Ga", "4g", 0, 0.2411, 0]], "relaxed_in": "r²SCAN", "starting_structure": "a calculated one from the Alexandria database"}, "ground_state": {"method": "r²SCAN", "program": "dft", "energy_above_hull_meV_per_atom": 45, "magnetic_order": "none"}, "notes_on_the_results": {"notes": ["At Ru, a coarser mesh of k-points changes the quadrupole coupling by 0.02 mm/s.", "By Löwdin's projections, Ru's d orbitals hold 7.58 electrons, and dxy + dx²−y² − (dxz + dyz)/2 − dz² is +0.17, with z along the axis of Vzz. These counts move charge from anions to cations, so they compare only between sites with like neighbours, and to about 0.03 electron. A positive imbalance makes Vzz more positive, but uneven p orbitals, which aren't counted, often outweigh it."]}, "run_times": {"this_property": ["r²SCAN single point with electric field gradients (5 atoms, 3,645 k-points): 15 s on 16 vCPUs (AMD EPYC).", "r²SCAN single point with electric field gradients (5 atoms, 1,944 k-points): 33 s on 4 vCPUs (Intel Xeon).", "r²SCAN single point (5 atoms, 864 k-points): 19 s on 4 vCPUs (Intel Xeon).", "Together these used 7.5 vCPU-minutes."]}}